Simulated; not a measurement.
{"material": "amorphous SiO₂/largely crystalline HfO₂ with an oxide layer of 75% Zr and 25% P", "family": "dipole layers between amorphous silica and largely crystalline hafnia", "design": {"dopant": "P", "codopant": "Zr", "share": 75}, "added_cations_1e14_per_cm2": {"P": 1.81, "Zr": 5.44}, "method": "Learned potentials made this structure. NEP89 quenched the two films, and PET-MAD relaxed them, and then, with every mass set to 25 u, melted the middle of the stack at 5000 K, held it at 3200 K for 4.5 ps, cooled it to 1400 K in 9 ps and then to 100 K, and relaxed it. r²SCAN at 500 eV (PAW, Γ point, dipole correction) then relaxed it for up to 12 steps, towards 0.12 eV/Å. Atoms tagged 0 stayed where the potentials put them, and those tagged 2 moved as one body. The undoped stacks' and crystalline oxides' values were calculated beforehand in the DFT code, with the same PAW files. A threshold shift is the vacuum step of a blank, which is the same stack with a layer of HfO₂, less this stack's. In trials with P alone, no chain of bonds joined the silica to the hafnia in 3 of 16 cells. The shift of such a cell is that of two separate faces with the oxide between them, and not of a bonded gate stack.", "check_against_measurements": "This method missed its check: for six elements, differences between mean shifts were 0.32 V off, where 0.25 was allowed and predicting no change gives 0.44. That supports a large change's direction, and not its size. The other quantities are unchecked. No measured shift was compared for P. No measured shift was compared for Zr.", "limits": "There is no silicon channel, gate metal or fixed charge, and the layer was put at the interface by hand. The potentials have no explicit long-range electrostatics. PET-MAD's energies favour large dipoles more than r²SCAN's do, so it probably exaggerates differences between layers. The slab's free faces can set its gap. The melt's height is fixed by an assumed volume for each oxide, which the added thickness mostly repeats.", "note": "This is one small glass. Its step scatters from glass to glass by 0.6 to 1.2 V, depending on the layer, so only the mean of many is a prediction. A state's shares are as the DFT code divides it among the atoms, and another division would give other shares.", "zero_of_the_shifts": "The blank only adds HfO₂ to HfO₂, which should shift nothing, yet its vacuum step lies 0.26 ± 0.05 V from that of the stack with no layer, for an unknown cause. So the zero of these shifts is unsure by about that much, and those from the blank were mostly more negative than the measured ones. This layer's mean shift is negative from the blank and positive from the stack with no layer, so the calculation doesn't show which way it moves a threshold.", "threshold_shift_of_all_cells_V": {"mean": -0.114, "standard_error": 0.075, "cells": 125, "mean_from_the_stack_with_no_layer": 0.138}, "r2SCAN": {"vacuum_step_hafnia_less_silica_eV": -2.091, "slab_gap_eV": 4.463, "highest_filled_state_shares": {"O": 0.94, "Si": 0.0, "Hf": 0.05, "Zr": 0.0, "P": 0.0}, "lowest_empty_state_shares": {"O": 0.39, "Si": 0.0, "Hf": 0.59, "Zr": 0.01, "P": 0.0}, "threshold_shift_V": 0.411, "largest_force_left_eV_per_angstrom": 0.105, "dopants": {"P": {"effective_coordination_number": 3.97, "oxygen_bond_angstrom": 1.542, "share_of_its_oxygens_on_Si": 0.25, "share_of_its_oxygens_on_Hf": 0.25}, "Zr": {"effective_coordination_number": 4.81, "oxygen_bond_angstrom": 2.05, "share_of_its_oxygens_on_Si": 0.19, "share_of_its_oxygens_on_Hf": 0.62}}, "Si_O_Si_bridges": 43, "oxygens_on_one_Si": 10, "O_O_bonds": 0}, "structure_from_the_learned_potentials": {"cell_angstrom": [10.5, 10.5, 30.0], "elements": "O O Si O O Si O Si Si O O O Si O O O O O O O O O O Si O O O O O Si Si O Si Si O O O O Si O O O O Si Si O Si Si Si O O Si Si O Si O O O Si O O O Si O Si O O Si O O O Si O O Hf O O O Hf O Hf O O O O O O Hf O O Hf O O O O O Hf O Hf O Hf O Hf O Hf Hf O Hf Hf Hf O Hf O O Hf O O Hf O Hf O Hf O O O O O O O O Hf Hf O Hf O O O O Hf O Hf O O O O O Zr O O O O Zr Zr O P O O P Zr O O O O O Zr O O Zr O", "tags": "1011100100000111101111000110011001011110001000101000001011010010000110101212212112111221121111211222112222122221212121221122122111121112222112121111111111111111111111111", "positions_angstrom": [[5.998, 9.91, 12.429], [4.267, 9.809, 8.944], [2.201, 2.663, 10.685], [0.702, 2.535, 11.328], [10.061, 3.346, 13.638], [1.011, 0.326, 6.897], [6.202, 9.382, 7.024], [7.499, 0.026, 12.277], [4.406, 6.244, 7.366], [1.91, 1.123, 5.795], [3.037, 5.492, 7.756], [6.726, 3.792, 5.336], [10.164, 8.204, 6.784], [1.212, 6.543, 9.998], [8.152, 10.42, 13.771], [2.204, 10.122, 12.895], [8.803, 3.733, 11.365], [7.624, 4.59, 7.754], [2.05, 9.31, 10.424], [5.402, 7.64, 13.78], [3.21, 3.083, 11.896], [2.806, 1.293, 10.104], [8.337, 10.475, 8.014], [10.288, 6.881, 9.326], [7.386, 8.302, 9.063], [2.04, 3.818, 9.535], [8.318, 9.549, 11.25], [5.408, 3.419, 7.618], [9.9, 5.67, 8.32], [2.461, 8.885, 11.919], [5.493, 8.352, 12.343], [10.489, 1.35, 7.602], [3.357, 1.663, 6.322], [1.559, 6.208, 11.534], [8.288, 2.269, 6.682], [0.446, 5.119, 12.009], [3.058, 5.616, 11.77], [2.192, 4.525, 13.988], [7.879, 8.124, 10.585], [9.252, 4.658, 5.832], [2.946, 2.609, 7.603], [0.332, 9.541, 6.171], [4.004, 8.411, 11.75], [2.288, 4.052, 7.931], [7.985, 3.82, 6.364], [8.599, 2.178, 9.318], [7.797, 2.74, 10.596], [4.647, 9.438, 7.403], [2.791, 10.325, 9.439], [0.233, 6.815, 6.149], [1.908, 10.267, 8.121], [6.268, 4.406, 8.607], [8.918, 1.454, 7.921], [4.84, 5.424, 6.0], [3.277, 4.401, 12.828], [10.433, 8.205, 8.398], [4.8, 4.466, 13.557], [6.552, 3.666, 10.031], [7.622, 9.087, 7.678], [9.159, 7.121, 10.482], [4.16, 0.255, 6.55], [5.475, 5.844, 8.574], [10.252, 3.634, 12.06], [4.175, 7.852, 7.156], [10.364, 5.351, 6.787], [8.543, 8.26, 6.625], [1.026, 4.237, 6.93], [4.741, 1.613, 15.73], [4.085, 1.283, 17.198], [4.233, 2.712, 5.406], [7.394, 1.522, 11.606], [5.255, 3.833, 6.021], [0.586, 8.959, 14.903], [6.678, 0.723, 24.604], [7.049, 2.535, 20.452], [6.681, 4.223, 24.614], [1.427, 0.721, 24.604], [8.101, 0.531, 20.167], [2.722, 9.464, 24.235], [3.12, 5.984, 19.21], [1.578, 6.014, 20.564], [9.448, 2.471, 22.845], [5.512, 7.747, 21.012], [9.195, 7.861, 16.064], [6.614, 8.15, 16.268], [9.12, 7.723, 24.656], [6.726, 5.97, 22.652], [4.36, 4.276, 19.492], [2.798, 4.176, 20.807], [6.723, 9.473, 22.647], [7.011, 6.09, 20.462], [0.571, 0.77, 20.999], [2.722, 7.737, 20.74], [5.566, 0.744, 20.962], [6.727, 2.48, 22.65], [3.464, 1.541, 14.775], [9.515, 4.326, 19.118], [1.475, 5.967, 22.652], [2.725, 2.467, 24.238], [6.679, 7.724, 24.605], [6.931, 9.395, 20.562], [1.294, 4.006, 16.433], [7.974, 9.47, 24.23], [4.195, 9.466, 22.845], [0.061, 0.721, 23.13], [7.975, 2.469, 24.234], [0.286, 7.63, 21.008], [7.975, 5.97, 24.237], [2.724, 5.965, 24.24], [0.06, 7.72, 23.131], [3.868, 7.717, 24.662], [4.194, 7.833, 19.356], [3.873, 4.215, 24.664], [2.92, 1.935, 19.387], [5.309, 7.717, 23.134], [8.425, 2.659, 18.86], [4.197, 5.968, 22.851], [1.345, 9.326, 20.477], [1.427, 7.717, 24.607], [0.064, 4.22, 23.135], [5.669, 4.184, 21.059], [4.547, 0.685, 19.134], [9.119, 0.718, 24.655], [9.446, 9.471, 22.839], [8.007, 7.802, 20.354], [3.867, 0.712, 24.658], [1.477, 2.477, 22.651], [5.549, 5.972, 19.088], [0.209, 4.22, 20.911], [3.135, 9.749, 19.443], [4.754, 7.711, 15.652], [5.314, 4.22, 23.138], [5.598, 2.569, 19.082], [1.492, 2.584, 20.602], [3.605, 9.232, 15.357], [4.2, 2.47, 22.851], [1.473, 9.468, 22.648], [9.123, 4.218, 24.658], [5.309, 0.718, 23.132], [8.14, 4.368, 20.647], [0.333, 4.734, 14.785], [1.43, 4.22, 24.612], [0.71, 5.559, 18.713], [9.447, 5.97, 22.848], [5.672, 9.43, 18.94], [8.581, 0.248, 17.042], [2.084, 2.35, 17.336], [3.649, 7.471, 17.384], [4.085, 5.612, 15.662], [5.228, 3.236, 15.702], [1.541, 7.61, 12.347], [2.17, 10.411, 14.842], [7.576, 9.925, 15.621], [6.464, 5.344, 15.346], [0.025, 7.616, 15.257], [1.057, 6.762, 16.065], [1.209, 0.927, 16.366], [5.138, 4.639, 15.065], [9.536, 0.776, 18.677], [0.174, 9.704, 18.928], [9.244, 4.924, 16.15], [8.185, 5.782, 18.511], [6.61, 7.56, 11.434], [0.455, 2.532, 18.75], [2.361, 5.693, 17.321], [6.027, 0.666, 15.561], [3.442, 3.98, 17.698], [7.95, 6.23, 16.589], [10.158, 6.63, 14.14]]}, "structure_after_r2SCAN": {"cell_angstrom": [10.5, 10.5, 30.0], "elements": "O O Si O O Si O Si Si O O O Si O O O O O O O O O O Si O O O O O Si Si O Si Si O O O O Si O O O O Si Si O Si Si Si O O Si Si O Si O O O Si O O O Si O Si O O Si O O O Si O O Hf O O O Hf O Hf O O O O O O Hf O O Hf O O O O O Hf O Hf O Hf O Hf O Hf Hf O Hf Hf Hf O Hf O O Hf O O Hf O Hf O Hf O O O O O O O O Hf Hf O Hf O O O O Hf O Hf O O O O O Zr O O O O Zr Zr O P O O P Zr O O O O O Zr O O Zr O", "tags": "1011100100000111101111000110011001011110001000101000001011010010000110101212212112111221121111211222112222122221212121221122122111121112222112121111111111111111111111111", "positions_angstrom": [[6.092, 9.931, 12.522], [4.267, 9.809, 8.944], [2.277, 2.703, 10.705], [0.816, 2.605, 11.437], [10.127, 3.453, 13.709], [1.011, 0.326, 6.897], [6.202, 9.382, 7.024], [7.575, 0.067, 12.288], [4.406, 6.244, 7.366], [1.91, 1.123, 5.795], [3.037, 5.492, 7.756], [6.726, 3.792, 5.336], [10.164, 8.204, 6.784], [1.211, 6.557, 10.014], [8.289, 10.508, 13.759], [2.347, 10.177, 12.914], [8.886, 3.729, 11.38], [7.624, 4.59, 7.754], [2.061, 9.358, 10.444], [5.386, 7.657, 13.775], [3.355, 3.141, 11.858], [2.833, 1.318, 10.109], [8.337, 10.475, 8.014], [10.288, 6.881, 9.326], [7.386, 8.302, 9.063], [2.052, 3.828, 9.54], [8.348, 9.582, 11.234], [5.408, 3.419, 7.618], [9.9, 5.67, 8.32], [2.542, 8.944, 11.918], [5.546, 8.396, 12.36], [10.489, 1.35, 7.602], [3.357, 1.663, 6.322], [1.608, 6.262, 11.545], [8.288, 2.269, 6.682], [0.491, 5.196, 12.084], [3.108, 5.66, 11.757], [2.308, 4.528, 13.977], [7.905, 8.152, 10.58], [9.252, 4.658, 5.832], [2.946, 2.609, 7.603], [0.332, 9.541, 6.171], [4.086, 8.493, 11.705], [2.288, 4.052, 7.931], [7.985, 3.82, 6.364], [8.599, 2.178, 9.318], [7.841, 2.769, 10.606], [4.647, 9.438, 7.403], [2.8, 10.351, 9.435], [0.233, 6.815, 6.149], [1.908, 10.267, 8.121], [6.268, 4.406, 8.607], [8.918, 1.454, 7.921], [4.84, 5.424, 6.0], [3.39, 4.45, 12.809], [10.433, 8.205, 8.398], [4.903, 4.593, 13.571], [6.595, 3.698, 10.042], [7.622, 9.087, 7.678], [9.17, 7.132, 10.487], [4.16, 0.255, 6.55], [5.475, 5.844, 8.574], [10.318, 3.692, 12.118], [4.175, 7.852, 7.156], [10.364, 5.351, 6.787], [8.543, 8.26, 6.625], [1.026, 4.237, 6.93], [4.94, 1.786, 15.752], [4.255, 1.484, 17.216], [4.233, 2.712, 5.406], [7.427, 1.557, 11.62], [5.255, 3.833, 6.021], [0.778, 9.126, 14.979], [6.87, 0.912, 24.662], [7.216, 2.719, 20.505], [6.873, 4.411, 24.672], [1.618, 0.91, 24.663], [8.266, 0.712, 20.231], [2.914, 9.652, 24.294], [3.299, 6.175, 19.277], [1.755, 6.204, 20.62], [9.64, 2.659, 22.903], [5.683, 7.928, 21.061], [9.359, 8.011, 16.085], [6.775, 8.343, 16.228], [9.311, 7.911, 24.715], [6.918, 6.158, 22.711], [4.532, 4.469, 19.551], [2.968, 4.359, 20.86], [6.915, 9.661, 22.705], [7.186, 6.284, 20.508], [0.748, 0.958, 21.065], [2.904, 7.928, 20.798], [5.729, 0.932, 21.008], [6.919, 2.668, 22.709], [3.738, 1.646, 14.716], [9.678, 4.512, 19.186], [1.666, 6.156, 22.711], [2.917, 2.655, 24.296], [6.87, 7.913, 24.664], [7.088, 9.585, 20.613], [1.441, 4.197, 16.466], [8.166, 9.658, 24.289], [4.386, 9.654, 22.903], [0.252, 0.909, 23.189], [8.167, 2.657, 24.293], [0.471, 7.826, 21.061], [8.167, 6.158, 24.296], [2.915, 6.153, 24.298], [0.252, 7.908, 23.19], [4.06, 7.905, 24.721], [4.363, 8.028, 19.403], [4.065, 4.404, 24.723], [3.096, 2.098, 19.452], [5.501, 7.906, 23.193], [8.598, 2.842, 18.936], [4.389, 6.156, 22.91], [1.529, 9.52, 20.53], [1.618, 7.905, 24.666], [0.255, 4.409, 23.193], [5.841, 4.375, 21.115], [4.721, 0.874, 19.154], [9.311, 0.906, 24.714], [9.638, 9.66, 22.897], [8.172, 7.999, 20.398], [4.059, 0.9, 24.716], [1.669, 2.665, 22.709], [5.734, 6.145, 19.128], [0.382, 4.402, 20.978], [3.316, 9.931, 19.49], [4.912, 7.848, 15.676], [5.506, 4.408, 23.197], [5.774, 2.759, 19.135], [1.666, 2.77, 20.653], [3.808, 9.401, 15.419], [4.391, 2.658, 22.909], [1.665, 9.656, 22.707], [9.314, 4.407, 24.716], [5.5, 0.906, 23.191], [8.311, 4.564, 20.71], [0.473, 4.86, 14.781], [1.622, 4.408, 24.671], [0.884, 5.719, 18.782], [9.639, 6.158, 22.907], [5.847, 9.615, 18.982], [8.782, 0.395, 17.104], [2.243, 2.554, 17.389], [3.852, 7.613, 17.433], [4.133, 5.755, 15.658], [5.362, 3.425, 15.736], [1.641, 7.663, 12.357], [2.389, 10.576, 14.84], [7.776, 10.1, 15.646], [6.518, 5.572, 15.391], [0.217, 7.78, 15.32], [1.229, 6.96, 16.171], [1.453, 1.149, 16.346], [5.221, 4.814, 15.08], [9.701, 0.955, 18.739], [0.379, 9.909, 18.972], [9.357, 5.115, 16.123], [8.364, 5.96, 18.551], [6.657, 7.598, 11.462], [0.629, 2.717, 18.797], [2.52, 5.875, 17.383], [6.26, 0.879, 15.635], [3.593, 4.163, 17.771], [8.091, 6.408, 16.625], [10.398, 6.789, 14.192]]}, "run_times": ["melt and quench of 2 cells with the learned potential PET-MAD, 64 runs (169 atoms): 2,249 to 5,240 s each on 4 vCPUs (AMD EPYC, Intel Xeon).", "r²SCAN relaxation, 126 runs (169 atoms): 118 to 813 s each on 16 vCPUs (AMD EPYC, Intel Xeon).", "HSE06 single point, 3 runs (169 atoms): 500 to 731 s each on 16 vCPUs (AMD EPYC)."]}